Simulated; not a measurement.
{"formula": "CaMg3O4", "space_group": "Pmmm", "property": "elastic stiffness", "method": {"name": "r²SCAN, from the stresses under strains of about 1% with the atoms relaxed, at 0 K", "program": "dft", "known_error": "In our tests of r²SCAN on semiconductors and insulators without moments, the bulk modulus was typically 6% from the measured one (167 crystals), and the shear modulus 4%, mostly too high (57)."}, "notes": ["The constants are the independent ones, in Voigt's notation, with x along a and y in the plane of a and b.", "The first three moduli are a polycrystal's, as Hill's means of Reuss's and Voigt's bounds, and they give the sound speeds and the Debye temperature. The hydrostatic bulk modulus is a single crystal's, in the limit of zero pressure. The minimum conductivity is Cahill's estimate of what vibrations alone would carry in the same solid fully disordered, at high temperature, and isn't the crystal's.", "An elastically stable crystal can still have unstable vibrations.", "The remaining notes are on the crystal's structure and ground state.", "The gap in r²SCAN is typically 20 to 30% too narrow, by our tests."], "values": {"bulk_modulus_GPa": 149, "shear_modulus_GPa": 110, "young_modulus_GPa": 265, "poisson_ratio": 0.2, "elastically_stable": true, "elastic_constants_GPa": {"C11": 308, "C12": 78.9, "C13": 59.5, "C22": 271, "C23": 85.2, "C33": 313, "C44": 118, "C55": 93.9, "C66": 119}, "density_g_per_cm3": 3.49, "hydrostatic_bulk_modulus_GPa": 149, "bulk_modulus_bounds_GPa": [149, 149], "shear_modulus_bounds_GPa": [109, 111], "universal_anisotropy_index": 0.07, "bulk_over_shear_modulus": 1.35, "young_moduli_along_x_y_z_GPa": [280, 235, 282], "linear_compressibilities_along_x_y_z_per_TPa": [2.23, 2.37, 2.13], "longitudinal_sound_speed_km_per_s": 9.19, "transverse_sound_speed_km_per_s": 5.61, "mean_sound_speed_km_per_s": 6.19, "debye_temperature_K": 842, "minimum_lattice_thermal_conductivity_W_per_m_K": 2.4}, "structure": {"cell": {"a": 3.067, "b": 4.426, "c": 6.198}, "sites": [["Ca", "1a", 0, 0, 0], ["Mg", "1c", 0, 0, 0.5], ["Mg", "2t", 0.5, 0.5, 0.2617], ["O", "1e", 0, 0.5, 0], ["O", "1g", 0, 0.5, 0.5], ["O", "2s", 0.5, 0, 0.2734]], "relaxed_in": "r²SCAN", "starting_structure": "a calculated one from the Open Quantum Materials Database"}, "ground_state": {"method": "r²SCAN", "program": "dft", "energy_above_hull_meV_per_atom": 101, "magnetic_order": "none"}, "run_times": {"this_property": ["r²SCAN relaxation in a fixed cell for the elastic constants, 6 runs (8 atoms, 210 k-points, 4 steps): 9 to 18 s each on 4 vCPUs (AMD EPYC), summing to 71 s."]}}